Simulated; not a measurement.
{"material": "amorphous Ga₀.₅Y₀.₅O₀.₉₁N₀.₃₉ on 4H-SiC", "family": "amorphous insulators on GaN and silicon carbide", "design": {"channel": "4H-SiC", "host": "Ga", "guest": "Y", "share": 0.5, "nitrogen": 0.3}, "what": "one periodic stack of amorphous Ga₀.₅Y₀.₅O₀.₉₁N₀.₃₉ and 4H-SiC(0001), with two interfaces", "formula": "Ga24Y24C120H24N22O51Si120", "method": "Quenched from the melt with the learned potential PET-MAD, and partly relaxed in r²SCAN with the channel's inner planes held. The barriers use this stack's line-up, HSE06 edges for the channel, and dielectric-dependent PBE0 edges for the vibrating glass. The channel is two mirrored halves, whose backs are capped with hydrogen and face each other across a gap.", "check_against_measurements": {"summary": "Barriers for holes were compared with 18 photoemission values from three groups, mostly of simple oxides on GaN. A change of insulator within one group's values was 0.63 eV off, against 1.03 eV for predicting no change, but among the metal oxides alone it was hardly better than predicting no change. Barriers for electrons failed the same check (1.6 eV off, no better than no change), and oxynitrides, the interface's own dipole and the other properties are unchecked.", "properties": {"barrier for holes": {"bar": "missed, with an error in a change of 0.63 eV, where 0.5 was allowed and predicting no change gives 1.03", "least_change_taken_as_resolved": "0.65 eV"}}, "failed": {"barrier for electrons": "an error in a change of 1.63 eV, against a bar of 0.50 and 1.60 for predicting no change"}}, "known_limit": "Against 12 measured cases on GaN and SiC, ten of this method's conduction edges were within about 0.8 eV, as often high as low. MgO's was about 3 eV too low, and that of an oxide of Al and Ti 1.5 eV too high. So a change in the barrier for electrons between insulators was no better than predicting none.", "caveats": ["By our own rule, a cell is partly crystallised if its cations' strongest Bragg peak is over half a perfect crystal's. Glassy ones have 0.15 to 0.4 of it, and some lie between.", "The hybrid's gaps of these glasses can miss those of real films by about 2 eV either way. Silica's is 9.9 eV against a measured 8.9 (Afanas'ev and Stesmans, 2000), and MgO's barriers on GaN are 2.3 eV for holes and 0.1 for electrons, against a measured 1.2 and 2.8 (Supardan and colleagues, 2019)."], "quench_ps": 13.8, "partly_crystallised": false, "strongest_bragg_peak_of_the_cations": 0.182, "barriers_ev": {"electrons": -0.516, "holes": 1.211}, "r2scan_gap_at_one_k_point_ev": 2.075, "largest_force_left_ev_angstrom": 0.054, "structure_from_learned_potential": {"lattice_angstrom": [[9.228, 5.328, 0.0], [-9.228, 5.328, 0.0], [0.0, 0.0, 47.284]], "sites_fractional": [["Si", 0.9989, 0.5065, 0.5791], ["Si", 0.1741, 0.837, 0.5809], ["Si", 0.0029, 0.003, 0.5818], ["Si", 0.1674, 0.3428, 0.5795], ["Si", 0.3352, 0.6687, 0.5799], ["Si", 0.3316, 0.1697, 0.5799], ["Si", 0.5034, 0.5033, 0.5804], ["Si", 0.6662, 0.8392, 0.5794], ["Si", 0.5087, 0.0158, 0.5805], ["Si", 0.6681, 0.3393, 0.5776], ["Si", 0.8363, 0.6738, 0.5793], ["Si", 0.8397, 0.172, 0.5767], ["C", 0.1687, 0.6694, 0.5667], ["C", 0.3374, 0.0049, 0.5668], ["C", 0.1652, 0.1712, 0.5673], ["C", 0.337, 0.5044, 0.5663], ["C", 0.5004, 0.8412, 0.5674], ["C", 0.4997, 0.3359, 0.5659], ["C", 0.6684, 0.6719, 0.5666], ["C", 0.8367, 0.0021, 0.5663], ["C", 0.6726, 0.1737, 0.5653], ["C", 0.8343, 0.507, 0.5658], ["C", 0.006, 0.8386, 0.5674], ["C", 0.0026, 0.3416, 0.5654], ["Si", 0.167, 0.6671, 0.5265], ["Si", 0.334, 0.0005, 0.5267], ["Si", 0.166, 0.167, 0.5269], ["Si", 0.334, 0.5005, 0.5265], ["Si", 0.4998, 0.8348, 0.5268], ["Si", 0.4993, 0.3336, 0.5263], ["Si", 0.6668, 0.6674, 0.5265], ["Si", 0.8343, 0.9997, 0.5263], ["Si", 0.667, 0.1672, 0.5257], ["Si", 0.8335, 0.5014, 0.526], ["Si", 0.0014, 0.8347, 0.5269], ["Si", 0.0008, 0.3351, 0.5258], ["C", 0.1667, 0.5, 0.5131], ["C", 0.3333, 0.8333, 0.5131], ["C", 0.1667, 1.0, 0.5131], ["C", 0.3333, 0.3333, 0.5131], ["C", 0.5, 0.6667, 0.5131], ["C", 0.5, 0.1667, 0.5131], ["C", 0.6667, 0.5, 0.5131], ["C", 0.8333, 0.8333, 0.5131], ["C", 0.6667, 1.0, 0.5131], ["C", 0.8333, 0.3333, 0.5131], ["C", 0.0, 0.6667, 0.5131], ["C", 0.0, 0.1667, 0.5131], ["Si", 0.1667, 0.5, 0.4731], ["Si", 0.3333, 0.8333, 0.4731], ["Si", 0.1667, 1.0, 0.4731], ["Si", 0.3333, 0.3333, 0.4731], ["Si", 0.5, 0.6667, 0.4731], ["Si", 0.5, 0.1667, 0.4731], ["Si", 0.6667, 0.5, 0.4731], ["Si", 0.8333, 0.8333, 0.4731], ["Si", 0.6667, 1.0, 0.4731], ["Si", 0.8333, 0.3333, 0.4731], ["Si", 0.0, 0.6667, 0.4731], ["Si", 0.0, 0.1667, 0.4731], ["C", 0.1667, 0.6667, 0.4597], ["C", 0.3333, 0.0, 0.4597], ["C", 0.1667, 0.1667, 0.4597], ["C", 0.3333, 0.5, 0.4597], ["C", 0.5, 0.8333, 0.4597], ["C", 0.5, 0.3333, 0.4597], ["C", 0.6667, 0.6667, 0.4597], ["C", 0.8333, 0.0, 0.4597], ["C", 0.6667, 0.1667, 0.4597], ["C", 0.8333, 0.5, 0.4597], ["C", 0.0, 0.8333, 0.4597], ["C", 0.0, 0.3333, 0.4597], ["Si", 0.1667, 0.6667, 0.4198], ["Si", 0.3333, 0.0, 0.4198], ["Si", 0.1667, 0.1667, 0.4198], ["Si", 0.3333, 0.5, 0.4198], ["Si", 0.5, 0.8333, 0.4198], ["Si", 0.5, 0.3333, 0.4198], ["Si", 0.6667, 0.6667, 0.4198], ["Si", 0.8333, 0.0, 0.4198], ["Si", 0.6667, 0.1667, 0.4198], ["Si", 0.8333, 0.5, 0.4198], ["Si", 0.0, 0.8333, 0.4198], ["Si", 0.0, 0.3333, 0.4198], ["C", 1.0, 0.5, 0.4066], ["C", 0.1667, 0.8333, 0.4066], ["C", 0.0, 0.0, 0.4066], ["C", 0.1667, 0.3333, 0.4066], ["C", 0.3333, 0.6667, 0.4066], ["C", 0.3333, 0.1667, 0.4066], ["C", 0.5, 0.5, 0.4066], ["C", 0.6667, 0.8333, 0.4066], ["C", 0.5, 1.0, 0.4066], ["C", 0.6667, 0.3333, 0.4066], ["C", 0.8333, 0.6667, 0.4066], ["C", 0.8333, 0.1667, 0.4066], ["Si", 1.0, 0.5, 0.3666], ["Si", 0.1667, 0.8333, 0.3666], ["Si", 0.0, 0.0, 0.3666], ["Si", 0.1667, 0.3333, 0.3666], ["Si", 0.3333, 0.6667, 0.3666], ["Si", 0.3333, 0.1667, 0.3666], ["Si", 0.5, 0.5, 0.3666], ["Si", 0.6667, 0.8333, 0.3666], ["Si", 0.5, 1.0, 0.3666], ["Si", 0.6667, 0.3333, 0.3666], ["Si", 0.8333, 0.6667, 0.3666], ["Si", 0.8333, 0.1667, 0.3666], ["C", 0.1667, 0.6667, 0.3532], ["C", 0.3333, 0.0, 0.3532], ["C", 0.1667, 0.1667, 0.3532], ["C", 0.3333, 0.5, 0.3532], ["C", 0.5, 0.8333, 0.3532], ["C", 0.5, 0.3333, 0.3532], ["C", 0.6667, 0.6667, 0.3532], ["C", 0.8333, 0.0, 0.3532], ["C", 0.6667, 0.1667, 0.3532], ["C", 0.8333, 0.5, 0.3532], ["C", 0.0, 0.8333, 0.3532], ["C", 0.0, 0.3333, 0.3532], ["H", 0.1667, 0.6667, 0.3306], ["H", 0.3333, 0.0, 0.3306], ["H", 0.1667, 0.1667, 0.3306], ["H", 0.3333, 0.5, 0.3306], ["H", 0.5, 0.8333, 0.3306], ["H", 0.5, 0.3333, 0.3306], ["H", 0.6667, 0.6667, 0.3306], ["H", 0.8333, 0.0, 0.3306], ["H", 0.6667, 0.1667, 0.3306], ["H", 0.8333, 0.5, 0.3306], ["H", 0.0, 0.8333, 0.3306], ["H", 0.0, 0.3333, 0.3306], ["Si", 0.9983, 0.5002, 0.0022], ["Si", 0.1645, 0.8336, 0.0011], ["Si", 0.9972, 0.0024, 0.9998], ["Si", 0.1699, 0.3383, 0.9999], ["Si", 0.3292, 0.6692, 0.9978], ["Si", 0.3316, 0.1642, 0.9986], ["Si", 0.4997, 0.4996, 0.0006], ["Si", 0.6641, 0.8308, 0.998], ["Si", 0.4984, 0.9988, 0.0018], ["Si", 0.6667, 0.3352, 0.9983], ["Si", 0.8334, 0.6683, 0.9989], ["Si", 0.8326, 0.1672, 0.0009], ["C", 0.1659, 0.6683, 0.0137], ["C", 0.3319, 1.0, 0.0136], ["C", 0.1666, 0.1682, 0.013], ["C", 0.3341, 0.505, 0.0129], ["C", 0.4986, 0.8315, 0.0127], ["C", 0.498, 0.3312, 0.0125], ["C", 0.6661, 0.6673, 0.0128], ["C", 0.8294, 0.9984, 0.0128], ["C", 0.6658, 0.1675, 0.013], ["C", 0.8311, 0.5008, 0.0137], ["C", 0.9993, 0.8362, 0.013], ["C", 0.0001, 0.3328, 0.0137], ["Si", 0.1671, 0.6673, 0.0534], ["Si", 0.3329, 0.0004, 0.0534], ["Si", 0.167, 0.167, 0.0529], ["Si", 0.3335, 0.5012, 0.0529], ["Si", 0.4998, 0.8322, 0.0529], ["Si", 0.4996, 0.3327, 0.0527], ["Si", 0.6666, 0.6669, 0.0528], ["Si", 0.8324, 0.9992, 0.053], ["Si", 0.6667, 0.1672, 0.0532], ["Si", 0.8323, 0.5002, 0.0532], ["Si", 0.9998, 0.8338, 0.0531], ["Si", 0.0001, 0.3328, 0.0535], ["C", 0.1667, 0.5, 0.0664], ["C", 0.3333, 0.8333, 0.0664], ["C", 0.1667, 1.0, 0.0664], ["C", 0.3333, 0.3333, 0.0664], ["C", 0.5, 0.6667, 0.0664], ["C", 0.5, 0.1667, 0.0664], ["C", 0.6667, 0.5, 0.0664], ["C", 0.8333, 0.8333, 0.0664], ["C", 0.6667, 1.0, 0.0664], ["C", 0.8333, 0.3333, 0.0664], ["C", 0.0, 0.6667, 0.0664], ["C", 0.0, 0.1667, 0.0664], ["Si", 0.1667, 0.5, 0.1065], ["Si", 0.3333, 0.8333, 0.1065], ["Si", 0.1667, 1.0, 0.1065], ["Si", 0.3333, 0.3333, 0.1065], ["Si", 0.5, 0.6667, 0.1065], ["Si", 0.5, 0.1667, 0.1065], ["Si", 0.6667, 0.5, 0.1065], ["Si", 0.8333, 0.8333, 0.1065], ["Si", 0.6667, 1.0, 0.1065], ["Si", 0.8333, 0.3333, 0.1065], ["Si", 0.0, 0.6667, 0.1065], ["Si", 0.0, 0.1667, 0.1065], ["C", 0.1667, 0.6667, 0.1198], ["C", 0.3333, 0.0, 0.1198], ["C", 0.1667, 0.1667, 0.1198], ["C", 0.3333, 0.5, 0.1198], ["C", 0.5, 0.8333, 0.1198], ["C", 0.5, 0.3333, 0.1198], ["C", 0.6667, 0.6667, 0.1198], ["C", 0.8333, 0.0, 0.1198], ["C", 0.6667, 0.1667, 0.1198], ["C", 0.8333, 0.5, 0.1198], ["C", 0.0, 0.8333, 0.1198], ["C", 0.0, 0.3333, 0.1198], ["Si", 0.1667, 0.6667, 0.1598], ["Si", 0.3333, 0.0, 0.1598], ["Si", 0.1667, 0.1667, 0.1598], ["Si", 0.3333, 0.5, 0.1598], ["Si", 0.5, 0.8333, 0.1598], ["Si", 0.5, 0.3333, 0.1598], ["Si", 0.6667, 0.6667, 0.1598], ["Si", 0.8333, 0.0, 0.1598], ["Si", 0.6667, 0.1667, 0.1598], ["Si", 0.8333, 0.5, 0.1598], ["Si", 0.0, 0.8333, 0.1598], ["Si", 0.0, 0.3333, 0.1598], ["C", 1.0, 0.5, 0.1729], ["C", 0.1667, 0.8333, 0.1729], ["C", 0.0, 0.0, 0.1729], ["C", 0.1667, 0.3333, 0.1729], ["C", 0.3333, 0.6667, 0.1729], ["C", 0.3333, 0.1667, 0.1729], ["C", 0.5, 0.5, 0.1729], ["C", 0.6667, 0.8333, 0.1729], ["C", 0.5, 1.0, 0.1729], ["C", 0.6667, 0.3333, 0.1729], ["C", 0.8333, 0.6667, 0.1729], ["C", 0.8333, 0.1667, 0.1729], ["Si", 1.0, 0.5, 0.213], ["Si", 0.1667, 0.8333, 0.213], ["Si", 0.0, 0.0, 0.213], ["Si", 0.1667, 0.3333, 0.213], ["Si", 0.3333, 0.6667, 0.213], ["Si", 0.3333, 0.1667, 0.213], ["Si", 0.5, 0.5, 0.213], ["Si", 0.6667, 0.8333, 0.213], ["Si", 0.5, 1.0, 0.213], ["Si", 0.6667, 0.3333, 0.213], ["Si", 0.8333, 0.6667, 0.213], ["Si", 0.8333, 0.1667, 0.213], ["C", 0.1667, 0.6667, 0.2263], ["C", 0.3333, 0.0, 0.2263], ["C", 0.1667, 0.1667, 0.2263], ["C", 0.3333, 0.5, 0.2263], ["C", 0.5, 0.8333, 0.2263], ["C", 0.5, 0.3333, 0.2263], ["C", 0.6667, 0.6667, 0.2263], ["C", 0.8333, 0.0, 0.2263], ["C", 0.6667, 0.1667, 0.2263], ["C", 0.8333, 0.5, 0.2263], ["C", 0.0, 0.8333, 0.2263], ["C", 0.0, 0.3333, 0.2263], ["H", 0.1667, 0.6667, 0.249], ["H", 0.3333, 0.0, 0.249], ["H", 0.1667, 0.1667, 0.249], ["H", 0.3333, 0.5, 0.249], ["H", 0.5, 0.8333, 0.249], ["H", 0.5, 0.3333, 0.249], ["H", 0.6667, 0.6667, 0.249], ["H", 0.8333, 0.0, 0.249], ["H", 0.6667, 0.1667, 0.249], ["H", 0.8333, 0.5, 0.249], ["H", 0.0, 0.8333, 0.249], ["H", 0.0, 0.3333, 0.249], ["N", 0.5297, 0.0516, 0.6179], ["Y", 0.7922, 0.4982, 0.6457], ["N", 0.2228, 0.7126, 0.7239], ["O", 0.3154, 0.6156, 0.9002], ["O", 0.1789, 0.3823, 0.7509], ["O", 0.8356, 0.7352, 0.7345], ["Y", 0.8401, 0.4009, 0.8774], ["O", 0.98, 0.5005, 0.6141], ["N", 0.9649, 0.6508, 0.6756], ["O", 0.2841, 0.6186, 0.7965], ["O", 0.9858, 0.1609, 0.7048], ["N", 0.365, 0.9253, 0.9083], ["O", 0.0246, 0.2603, 0.9142], ["Ga", 0.3288, 0.6519, 0.7017], ["Y", 0.7943, 0.1779, 0.7036], ["Y", 0.1671, 0.9148, 0.8756], ["O", 0.6615, 0.328, 0.7744], ["O", 0.667, 0.8489, 0.6142], ["Ga", 0.5478, 0.284, 0.7046], ["O", 0.0228, 0.5368, 0.773], ["N", 0.1754, 0.3462, 0.9633], ["Y", 0.1204, 0.4968, 0.932], ["O", 0.8411, 0.4324, 0.8291], ["O", 0.664, 0.3409, 0.6122], ["Ga", 0.8808, 0.7451, 0.6958], ["Y", 0.0734, 0.5275, 0.8232], ["Ga", 0.1692, 0.1881, 0.631], ["Y", 0.1704, 0.3203, 0.8778], ["Y", 0.3669, 0.515, 0.645], ["N", 0.9916, 0.0055, 0.9628], ["O", 0.1795, 0.1184, 0.8626], ["Ga", 0.3757, 0.788, 0.8834], ["Ga", 0.7712, 0.8025, 0.7933], ["O", 0.0573, 0.436, 0.8654], ["Ga", 0.8686, 0.1405, 0.7936], ["O", 0.1561, 0.0162, 0.753], ["O", 0.7709, 0.5708, 0.8661], ["Y", 0.9414, 0.9931, 0.7359], ["O", 0.3617, 0.4153, 0.8457], ["Ga", 0.6616, 0.1514, 0.7602], ["N", 0.0031, 0.9959, 0.6198], ["Y", 0.658, 0.1551, 0.9398], ["O", 0.8371, 0.166, 0.9654], ["Ga", 0.336, 0.8511, 0.946], ["O", 0.059, 0.9112, 0.914], ["O", 0.6948, 0.1791, 0.8944], ["Y", 0.8217, 0.5376, 0.7567], ["Ga", 0.054, 0.5752, 0.6978], ["N", 0.3263, 0.1551, 0.9614], ["Y", 0.1519, 0.95, 0.7961], ["O", 0.351, 0.2139, 0.7147], ["Ga", 0.0034, 0.3708, 0.7517], ["Y", 0.3847, 0.8508, 0.6415], ["O", 0.9969, 0.4999, 0.9679], ["Ga", 0.8789, 0.6431, 0.8331], ["O", 0.4556, 0.7385, 0.6712], ["O", 0.4615, 0.4633, 0.7698], ["O", 0.6783, 0.0156, 0.6685], ["O", 0.2986, 0.9379, 0.6718], ["Ga", 0.0075, 0.18, 0.9493], ["Y", 0.4715, 0.8581, 0.8059], ["O", 0.5995, 0.7759, 0.7823], ["O", 0.337, 0.6634, 0.6146], ["Y", 0.6262, 0.2591, 0.8177], ["Ga", 0.3508, 0.2253, 0.8418], ["O", 0.8487, 0.3038, 0.6575], ["Ga", 0.7097, 0.1226, 0.6369], ["N", 0.756, 0.7538, 0.6676], ["O", 0.6329, 0.4559, 0.7252], ["N", 0.3182, 0.6778, 0.9609], ["N", 0.5188, 0.2507, 0.8622], ["O", 0.4937, 0.9939, 0.9668], ["Ga", 0.2154, 0.6829, 0.764], ["N", 0.6636, 0.0852, 0.7997], ["O", 0.1903, 0.8303, 0.6154], ["Y", 0.2164, 0.3142, 0.7062], ["O", 0.2963, 0.8682, 0.7798], ["Ga", 0.3349, 0.3227, 0.948], ["O", 0.5847, 0.3068, 0.6659], ["N", 0.3196, 0.1641, 0.616], ["N", 0.8404, 0.6715, 0.9631], ["O", 0.053, 0.9309, 0.6979], ["Y", 0.0974, 0.8818, 0.6522], ["Ga", 0.1538, 0.9944, 0.9478], ["Y", 0.277, 0.4044, 0.7953], ["O", 0.4132, 0.5437, 0.7091], ["O", 0.6917, 0.8805, 0.72], ["O", 0.1699, 0.5109, 0.6786], ["Ga", 0.4902, 0.2069, 0.6328], ["O", 0.5085, 0.5053, 0.6147], ["Ga", 0.8375, 0.5083, 0.9501], ["O", 0.0378, 0.3007, 0.8079], ["Y", 0.2683, 0.9662, 0.7174], ["Y", 0.5839, 0.6392, 0.7401], ["N", 0.5509, 0.1293, 0.7266], ["Y", 0.8349, 0.8145, 0.9325], ["Y", 0.4378, 0.2596, 0.7596], ["O", 0.857, 0.1808, 0.6115], ["O", 0.6598, 0.8197, 0.9629], ["N", 0.4506, 0.9097, 0.8528], ["Ga", 0.6543, 0.8407, 0.6823], ["O", 0.2607, 0.2931, 0.663], ["N", 0.8522, 0.1785, 0.7538], ["Y", 0.5504, 0.4936, 0.8775], ["O", 0.9269, 0.5088, 0.9164], ["O", 0.4897, 0.4905, 0.9656], ["Ga", 0.8137, 0.8367, 0.6316], ["O", 0.6441, 0.6904, 0.9046], ["Y", 0.4801, 0.6407, 0.9354], ["Ga", 0.0018, 0.3577, 0.6321], ["O", 0.1743, 0.8445, 0.9654], ["N", 0.8254, 0.6689, 0.7966], ["O", 0.9203, 0.4238, 0.7207], ["N", 0.0809, 0.7614, 0.8383], ["N", 0.6769, 0.3368, 0.9622], ["O", 0.8391, 0.6818, 0.6146], ["N", 0.3433, 0.1799, 0.8036], ["Ga", 0.5148, 0.0801, 0.8768], ["O", 0.3688, 0.3961, 0.9114], ["O", 0.9194, 0.9908, 0.7897], ["N", 0.1603, 0.3513, 0.6164]]}, "structure_after_r2scan": {"lattice_angstrom": [[9.228, 5.328, 0.0], [-9.228, 5.328, 0.0], [0.0, 0.0, 47.284]], "sites_fractional": [["Si", 0.9974, 0.5016, 0.5793], ["Si", 0.1738, 0.8332, 0.5809], ["Si", 0.0017, 0.9983, 0.5819], ["Si", 0.1665, 0.3381, 0.5796], ["Si", 0.3336, 0.6639, 0.5801], ["Si", 0.3315, 0.166, 0.5798], ["Si", 0.5029, 0.4999, 0.5804], ["Si", 0.6657, 0.8348, 0.5796], ["Si", 0.5077, 0.0111, 0.5806], ["Si", 0.667, 0.3355, 0.5776], ["Si", 0.8359, 0.6691, 0.5793], ["Si", 0.8382, 0.1677, 0.5768], ["C", 0.1674, 0.6653, 0.5668], ["C", 0.3369, 0.0016, 0.5668], ["C", 0.1646, 0.1675, 0.5673], ["C", 0.3361, 0.5006, 0.5664], ["C", 0.4997, 0.8368, 0.5677], ["C", 0.4992, 0.3328, 0.5659], ["C", 0.6683, 0.6687, 0.5666], ["C", 0.8355, 0.9985, 0.5663], ["C", 0.6717, 0.1702, 0.5654], ["C", 0.8336, 0.5029, 0.5659], ["C", 0.0053, 0.8347, 0.5675], ["C", 0.0016, 0.3374, 0.5655], ["Si", 0.1667, 0.6663, 0.5266], ["Si", 0.3341, 0.9999, 0.5267], ["Si", 0.1658, 0.1664, 0.5269], ["Si", 0.3338, 0.4998, 0.5265], ["Si", 0.4996, 0.8341, 0.5269], ["Si", 0.4993, 0.3332, 0.5263], ["Si", 0.6668, 0.6668, 0.5266], ["Si", 0.8342, 0.9991, 0.5264], ["Si", 0.6668, 0.1667, 0.5258], ["Si", 0.8334, 0.5008, 0.526], ["Si", 0.0013, 0.834, 0.5269], ["Si", 0.0007, 0.3345, 0.5259], ["C", 0.1667, 0.5, 0.5131], ["C", 0.3333, 0.8333, 0.5131], ["C", 0.1667, 1.0, 0.5131], ["C", 0.3333, 0.3333, 0.5131], ["C", 0.5, 0.6667, 0.5131], ["C", 0.5, 0.1667, 0.5131], ["C", 0.6667, 0.5, 0.5131], ["C", 0.8333, 0.8333, 0.5131], ["C", 0.6667, 1.0, 0.5131], ["C", 0.8333, 0.3333, 0.5131], ["C", 0.0, 0.6667, 0.5131], ["C", 0.0, 0.1667, 0.5131], ["Si", 0.1667, 0.5, 0.4731], ["Si", 0.3333, 0.8333, 0.4731], ["Si", 0.1667, 1.0, 0.4731], ["Si", 0.3333, 0.3333, 0.4731], ["Si", 0.5, 0.6667, 0.4731], ["Si", 0.5, 0.1667, 0.4731], ["Si", 0.6667, 0.5, 0.4731], ["Si", 0.8333, 0.8333, 0.4731], ["Si", 0.6667, 1.0, 0.4731], ["Si", 0.8333, 0.3333, 0.4731], ["Si", 0.0, 0.6667, 0.4731], ["Si", 0.0, 0.1667, 0.4731], ["C", 0.1667, 0.6667, 0.4597], ["C", 0.3333, 0.0, 0.4597], ["C", 0.1667, 0.1667, 0.4597], ["C", 0.3333, 0.5, 0.4597], ["C", 0.5, 0.8333, 0.4597], ["C", 0.5, 0.3333, 0.4597], ["C", 0.6667, 0.6667, 0.4597], ["C", 0.8333, 0.0, 0.4597], ["C", 0.6667, 0.1667, 0.4597], ["C", 0.8333, 0.5, 0.4597], ["C", 0.0, 0.8333, 0.4597], ["C", 0.0, 0.3333, 0.4597], ["Si", 0.1667, 0.6667, 0.4198], ["Si", 0.3333, 0.0, 0.4198], ["Si", 0.1667, 0.1667, 0.4198], ["Si", 0.3333, 0.5, 0.4198], ["Si", 0.5, 0.8333, 0.4198], ["Si", 0.5, 0.3333, 0.4198], ["Si", 0.6667, 0.6667, 0.4198], ["Si", 0.8333, 0.0, 0.4198], ["Si", 0.6667, 0.1667, 0.4198], ["Si", 0.8333, 0.5, 0.4198], ["Si", 0.0, 0.8333, 0.4198], ["Si", 0.0, 0.3333, 0.4198], ["C", 1.0, 0.5, 0.4066], ["C", 0.1667, 0.8333, 0.4066], ["C", 0.0, 0.0, 0.4066], ["C", 0.1667, 0.3333, 0.4066], ["C", 0.3333, 0.6667, 0.4066], ["C", 0.3333, 0.1667, 0.4066], ["C", 0.5, 0.5, 0.4066], ["C", 0.6667, 0.8333, 0.4066], ["C", 0.5, 1.0, 0.4066], ["C", 0.6667, 0.3333, 0.4066], ["C", 0.8333, 0.6667, 0.4066], ["C", 0.8333, 0.1667, 0.4066], ["Si", 1.0, 0.5, 0.3666], ["Si", 0.1667, 0.8333, 0.3666], ["Si", 0.0, 0.0, 0.3666], ["Si", 0.1667, 0.3333, 0.3666], ["Si", 0.3333, 0.6667, 0.3666], ["Si", 0.3333, 0.1667, 0.3666], ["Si", 0.5, 0.5, 0.3666], ["Si", 0.6667, 0.8333, 0.3666], ["Si", 0.5, 1.0, 0.3666], ["Si", 0.6667, 0.3333, 0.3666], ["Si", 0.8333, 0.6667, 0.3666], ["Si", 0.8333, 0.1667, 0.3666], ["C", 0.1667, 0.6667, 0.3532], ["C", 0.3333, 0.0, 0.3532], ["C", 0.1667, 0.1667, 0.3532], ["C", 0.3333, 0.5, 0.3532], ["C", 0.5, 0.8333, 0.3532], ["C", 0.5, 0.3333, 0.3532], ["C", 0.6667, 0.6667, 0.3532], ["C", 0.8333, 0.0, 0.3532], ["C", 0.6667, 0.1667, 0.3532], ["C", 0.8333, 0.5, 0.3532], ["C", 0.0, 0.8333, 0.3532], ["C", 0.0, 0.3333, 0.3532], ["H", 0.1667, 0.6667, 0.3306], ["H", 0.3333, 0.0, 0.3306], ["H", 0.1667, 0.1667, 0.3306], ["H", 0.3333, 0.5, 0.3306], ["H", 0.5, 0.8333, 0.3306], ["H", 0.5, 0.3333, 0.3306], ["H", 0.6667, 0.6667, 0.3306], ["H", 0.8333, 0.0, 0.3306], ["H", 0.6667, 0.1667, 0.3306], ["H", 0.8333, 0.5, 0.3306], ["H", 0.0, 0.8333, 0.3306], ["H", 0.0, 0.3333, 0.3306], ["Si", 0.9977, 0.4984, 0.0023], ["Si", 0.1639, 0.8307, 0.0012], ["Si", 0.9957, 0.999, 1.0], ["Si", 0.1686, 0.3355, 0.0001], ["Si", 0.3282, 0.6663, 0.998], ["Si", 0.3299, 0.1609, 0.9987], ["Si", 0.4984, 0.497, 0.0006], ["Si", 0.6628, 0.8286, 0.9979], ["Si", 0.4973, 0.9963, 0.0015], ["Si", 0.6649, 0.3328, 0.9984], ["Si", 0.8324, 0.6652, 0.9988], ["Si", 0.8322, 0.1652, 0.0011], ["C", 0.165, 0.6659, 0.0137], ["C", 0.3314, 0.9975, 0.0136], ["C", 0.1652, 0.1656, 0.013], ["C", 0.3334, 0.5024, 0.0129], ["C", 0.4978, 0.8298, 0.0125], ["C", 0.4967, 0.3292, 0.0126], ["C", 0.6653, 0.6652, 0.0125], ["C", 0.8284, 0.9962, 0.0129], ["C", 0.6647, 0.1651, 0.0128], ["C", 0.8304, 0.4986, 0.0137], ["C", 0.9984, 0.8333, 0.0129], ["C", 0.9995, 0.3315, 0.0138], ["Si", 0.1669, 0.6669, 0.0534], ["Si", 0.3329, 1.0, 0.0534], ["Si", 0.1666, 0.1665, 0.0529], ["Si", 0.3333, 0.5009, 0.0529], ["Si", 0.4996, 0.8319, 0.0528], ["Si", 0.4993, 0.3322, 0.0528], ["Si", 0.6665, 0.6665, 0.0527], ["Si", 0.832, 0.9987, 0.053], ["Si", 0.6664, 0.1667, 0.0531], ["Si", 0.8321, 0.4998, 0.0532], ["Si", 0.9996, 0.8332, 0.053], ["Si", 0.0, 0.3326, 0.0535], ["C", 0.1667, 0.5, 0.0664], ["C", 0.3333, 0.8333, 0.0664], ["C", 0.1667, 1.0, 0.0664], ["C", 0.3333, 0.3333, 0.0664], ["C", 0.5, 0.6667, 0.0664], ["C", 0.5, 0.1667, 0.0664], ["C", 0.6667, 0.5, 0.0664], ["C", 0.8333, 0.8333, 0.0664], ["C", 0.6667, 1.0, 0.0664], ["C", 0.8333, 0.3333, 0.0664], ["C", 0.0, 0.6667, 0.0664], ["C", 0.0, 0.1667, 0.0664], ["Si", 0.1667, 0.5, 0.1065], ["Si", 0.3333, 0.8333, 0.1065], ["Si", 0.1667, 1.0, 0.1065], ["Si", 0.3333, 0.3333, 0.1065], ["Si", 0.5, 0.6667, 0.1065], ["Si", 0.5, 0.1667, 0.1065], ["Si", 0.6667, 0.5, 0.1065], ["Si", 0.8333, 0.8333, 0.1065], ["Si", 0.6667, 1.0, 0.1065], ["Si", 0.8333, 0.3333, 0.1065], ["Si", 0.0, 0.6667, 0.1065], ["Si", 0.0, 0.1667, 0.1065], ["C", 0.1667, 0.6667, 0.1198], ["C", 0.3333, 0.0, 0.1198], ["C", 0.1667, 0.1667, 0.1198], ["C", 0.3333, 0.5, 0.1198], ["C", 0.5, 0.8333, 0.1198], ["C", 0.5, 0.3333, 0.1198], ["C", 0.6667, 0.6667, 0.1198], ["C", 0.8333, 0.0, 0.1198], ["C", 0.6667, 0.1667, 0.1198], ["C", 0.8333, 0.5, 0.1198], ["C", 0.0, 0.8333, 0.1198], ["C", 0.0, 0.3333, 0.1198], ["Si", 0.1667, 0.6667, 0.1598], ["Si", 0.3333, 0.0, 0.1598], ["Si", 0.1667, 0.1667, 0.1598], ["Si", 0.3333, 0.5, 0.1598], ["Si", 0.5, 0.8333, 0.1598], ["Si", 0.5, 0.3333, 0.1598], ["Si", 0.6667, 0.6667, 0.1598], ["Si", 0.8333, 0.0, 0.1598], ["Si", 0.6667, 0.1667, 0.1598], ["Si", 0.8333, 0.5, 0.1598], ["Si", 0.0, 0.8333, 0.1598], ["Si", 0.0, 0.3333, 0.1598], ["C", 1.0, 0.5, 0.1729], ["C", 0.1667, 0.8333, 0.1729], ["C", 0.0, 0.0, 0.1729], ["C", 0.1667, 0.3333, 0.1729], ["C", 0.3333, 0.6667, 0.1729], ["C", 0.3333, 0.1667, 0.1729], ["C", 0.5, 0.5, 0.1729], ["C", 0.6667, 0.8333, 0.1729], ["C", 0.5, 1.0, 0.1729], ["C", 0.6667, 0.3333, 0.1729], ["C", 0.8333, 0.6667, 0.1729], ["C", 0.8333, 0.1667, 0.1729], ["Si", 1.0, 0.5, 0.213], ["Si", 0.1667, 0.8333, 0.213], ["Si", 0.0, 0.0, 0.213], ["Si", 0.1667, 0.3333, 0.213], ["Si", 0.3333, 0.6667, 0.213], ["Si", 0.3333, 0.1667, 0.213], ["Si", 0.5, 0.5, 0.213], ["Si", 0.6667, 0.8333, 0.213], ["Si", 0.5, 1.0, 0.213], ["Si", 0.6667, 0.3333, 0.213], ["Si", 0.8333, 0.6667, 0.213], ["Si", 0.8333, 0.1667, 0.213], ["C", 0.1667, 0.6667, 0.2263], ["C", 0.3333, 0.0, 0.2263], ["C", 0.1667, 0.1667, 0.2263], ["C", 0.3333, 0.5, 0.2263], ["C", 0.5, 0.8333, 0.2263], ["C", 0.5, 0.3333, 0.2263], ["C", 0.6667, 0.6667, 0.2263], ["C", 0.8333, 0.0, 0.2263], ["C", 0.6667, 0.1667, 0.2263], ["C", 0.8333, 0.5, 0.2263], ["C", 0.0, 0.8333, 0.2263], ["C", 0.0, 0.3333, 0.2263], ["H", 0.1667, 0.6667, 0.249], ["H", 0.3333, 0.0, 0.249], ["H", 0.1667, 0.1667, 0.249], ["H", 0.3333, 0.5, 0.249], ["H", 0.5, 0.8333, 0.249], ["H", 0.5, 0.3333, 0.249], ["H", 0.6667, 0.6667, 0.249], ["H", 0.8333, 0.0, 0.249], ["H", 0.6667, 0.1667, 0.249], ["H", 0.8333, 0.5, 0.249], ["H", 0.0, 0.8333, 0.249], ["H", 0.0, 0.3333, 0.249], ["N", 0.5294, 0.0441, 0.6181], ["Y", 0.7913, 0.4878, 0.6456], ["N", 0.2211, 0.6931, 0.7244], ["O", 0.3074, 0.5989, 0.9002], ["O", 0.178, 0.3659, 0.751], ["O", 0.8368, 0.7147, 0.7351], ["Y", 0.834, 0.3769, 0.8772], ["O", 0.9769, 0.4911, 0.6144], ["N", 0.9665, 0.6354, 0.6759], ["O", 0.2814, 0.5977, 0.797], ["O", 0.9884, 0.1437, 0.7054], ["N", 0.355, 0.9062, 0.9076], ["O", 0.0217, 0.2476, 0.914], ["Ga", 0.3299, 0.6366, 0.702], ["Y", 0.7968, 0.161, 0.7036], ["Y", 0.1588, 0.8974, 0.8761], ["O", 0.6576, 0.3029, 0.7746], ["O", 0.6673, 0.8417, 0.6144], ["Ga", 0.5475, 0.2641, 0.7046], ["O", 0.0205, 0.5168, 0.7732], ["N", 0.1729, 0.3406, 0.9633], ["Y", 0.1173, 0.4866, 0.9325], ["O", 0.835, 0.4101, 0.829], ["O", 0.6617, 0.3347, 0.6122], ["Ga", 0.881, 0.7275, 0.6963], ["Y", 0.0677, 0.5068, 0.8232], ["Ga", 0.1682, 0.1792, 0.6311], ["Y", 0.1687, 0.305, 0.8783], ["Y", 0.3624, 0.5034, 0.6448], ["N", 0.9892, 0.9987, 0.963], ["O", 0.1747, 0.102, 0.8624], ["Ga", 0.3673, 0.7693, 0.8827], ["Ga", 0.7676, 0.7798, 0.794], ["O", 0.0522, 0.4147, 0.8647], ["Ga", 0.8664, 0.1182, 0.7937], ["O", 0.1605, 0.003, 0.754], ["O", 0.7665, 0.5494, 0.8665], ["Y", 0.9426, 0.9745, 0.7364], ["O", 0.3611, 0.3978, 0.8457], ["Ga", 0.6597, 0.1282, 0.7603], ["N", 0.0027, 0.9883, 0.6199], ["Y", 0.6604, 0.1529, 0.9403], ["O", 0.8381, 0.1639, 0.9656], ["Ga", 0.3338, 0.8439, 0.9462], ["O", 0.0564, 0.9019, 0.9142], ["O", 0.6892, 0.1562, 0.8949], ["Y", 0.8177, 0.5133, 0.757], ["Ga", 0.0526, 0.5566, 0.6982], ["N", 0.3225, 0.1492, 0.9615], ["Y", 0.1521, 0.9308, 0.7972], ["O", 0.3511, 0.194, 0.7145], ["Ga", 0.0012, 0.3501, 0.7523], ["Y", 0.3868, 0.842, 0.6418], ["O", 0.9964, 0.4981, 0.9679], ["Ga", 0.8715, 0.6198, 0.8332], ["O", 0.4557, 0.7254, 0.6714], ["O", 0.4553, 0.437, 0.7693], ["O", 0.6783, 0.0008, 0.6684], ["O", 0.2955, 0.9235, 0.6719], ["Ga", 0.0059, 0.1728, 0.9496], ["Y", 0.4683, 0.8378, 0.8064], ["O", 0.5953, 0.7521, 0.7828], ["O", 0.3342, 0.6551, 0.6147], ["Y", 0.6184, 0.2329, 0.8181], ["Ga", 0.3495, 0.208, 0.8428], ["O", 0.8486, 0.291, 0.6582], ["Ga", 0.7086, 0.1117, 0.6373], ["N", 0.7613, 0.7431, 0.6676], ["O", 0.6329, 0.4363, 0.7252], ["N", 0.3166, 0.6709, 0.9609], ["N", 0.5165, 0.2339, 0.8635], ["O", 0.4926, 0.9903, 0.9663], ["Ga", 0.2133, 0.6616, 0.7642], ["N", 0.6618, 0.0625, 0.7999], ["O", 0.1928, 0.8266, 0.6154], ["Y", 0.2194, 0.2981, 0.7068], ["O", 0.2917, 0.8455, 0.7805], ["Ga", 0.3326, 0.3171, 0.9484], ["O", 0.5842, 0.2912, 0.666], ["N", 0.32, 0.1597, 0.6159], ["N", 0.8392, 0.6661, 0.9628], ["O", 0.0527, 0.9133, 0.699], ["Y", 0.0948, 0.8695, 0.6523], ["Ga", 0.1506, 0.9875, 0.9481], ["Y", 0.2753, 0.3864, 0.7955], ["O", 0.4144, 0.5287, 0.7096], ["O", 0.6939, 0.8615, 0.7201], ["O", 0.1712, 0.4963, 0.6789], ["Ga", 0.489, 0.1976, 0.6326], ["O", 0.5068, 0.4999, 0.6147], ["Ga", 0.8357, 0.5022, 0.95], ["O", 0.0355, 0.2811, 0.8073], ["Y", 0.2666, 0.9467, 0.7175], ["Y", 0.5838, 0.6172, 0.7404], ["N", 0.5528, 0.1102, 0.7264], ["Y", 0.8313, 0.8089, 0.9328], ["Y", 0.4327, 0.2337, 0.7599], ["O", 0.8546, 0.1733, 0.6116], ["O", 0.6579, 0.816, 0.9626], ["N", 0.4475, 0.8933, 0.8525], ["Ga", 0.6548, 0.8252, 0.6824], ["O", 0.2588, 0.2815, 0.6633], ["N", 0.8511, 0.1576, 0.754], ["Y", 0.548, 0.4775, 0.8783], ["O", 0.9156, 0.4844, 0.9163], ["O", 0.4869, 0.4857, 0.9656], ["Ga", 0.8136, 0.8274, 0.6316], ["O", 0.6408, 0.6787, 0.9045], ["Y", 0.478, 0.6343, 0.9355], ["Ga", 0.9996, 0.3478, 0.632], ["O", 0.1735, 0.8398, 0.9655], ["N", 0.8137, 0.6398, 0.7967], ["O", 0.9195, 0.4045, 0.7211], ["N", 0.0742, 0.7426, 0.8381], ["N", 0.6746, 0.3327, 0.9624], ["O", 0.8397, 0.674, 0.6146], ["N", 0.3493, 0.1568, 0.8049], ["Ga", 0.5066, 0.0599, 0.878], ["O", 0.366, 0.3832, 0.9112], ["O", 0.917, 0.9678, 0.7904], ["N", 0.1582, 0.3422, 0.6166]]}, "definitions": "The barrier for holes is the channel's valence edge less the insulator's, and that for electrons is the insulator's conduction edge less the channel's. By our own rule, the glass's valence edge passes over one filled level for every 20 anions, which in oxides usually puts it 0.2 to 0.7 eV under the highest, and with nitrogen can put it further. Its conduction edge passes over up to as many empty levels that are spread over fewer than ten atoms.", "run_times": ["r²SCAN and HSE06 on the channel's crystal (8 atoms): 8 s on 16 vCPUs (Intel Xeon).", "melt, quench and vibrations of the glass with PET-MAD, 6 runs (115 atoms): 844 to 1,939 s each on 4 vCPUs (AMD EPYC, Intel Xeon).", "r²SCAN relaxation of the glass in the DFT code, 6 runs (115 atoms): 233 to 443 s each on 16 vCPUs (Intel Xeon).", "levels of the glass in the DFT code, once with HSE06 and twice with dielectric-dependent PBE0, 6 runs (115 atoms): 599 to 1,135 s each on 16 vCPUs (Intel Xeon).", "melt and quench of the insulator on the channel with PET-MAD, 10 runs (289 atoms): 1,073 to 1,561 s each on 16 vCPUs (AMD EPYC).", "r²SCAN relaxation of the stack in the DFT code, 10 runs (385 atoms): 336 to 670 s each on 16 vCPUs (Intel Xeon)."]}